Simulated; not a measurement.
{"formula": "Fe4RuAl5", "space_group": "P4/mmm", "property": "magnetic ground state among collinear orders", "method": {"name": "r²SCAN", "program": "dft", "known_error": "On metals of V to Ni other than oxides and halides in our tests, it told rightly whether a magnet has a net moment or is an antiferromagnet in 82 of 96, made strong magnets' net moments 14% too large on average, and gave moments to 13 of 22 that have no magnetic order. Its competing phases and elements may have used any of our builds. Put on one zero, their energies agreed within 0.13 meV per atom in nine of ten, but about one magnetic run in fifty ended in another state."}, "notes": ["The moments are spins alone, and a site's is that within a sphere whose radius is about 0.4 of its atom's shortest bond.", "A label such as Fe1 counts that element's sites, in the structure's order.", "r²SCAN puts the magnetic metals Cr, Fe and Co too low in energy beside many of their compounds, so one that has been made can seem unstable, most of all where that element is among its competing phases.", "Plain r²SCAN's moments in the antiferromagnetic metals that we tested were about right where the measured ones are large, but 1 to 2 μB too high where those are about 2 μB or less. Plain r²SCAN also gives moments, small or large, to many metals that have no magnetic order."], "caution": "Some of these results are doubtful; see the notes after them.", "values": {"magnetic_order": "antiferromagnetic", "kind_of_order_is_decided_in_this_method": true, "net_moment_μB_per_formula_unit": 0.0, "site_moments_μB": {"Fe1": [2.24, -2.24], "Fe2": [2.12, -2.12]}, "list_of_orders": [{"order": "spins opposed in none of the Fe1–Fe2 pairs at 2.58 Å, none of the Fe2–Fe2 pairs at 2.71 Å, all of the Fe1–Fe1 pairs at 3.06 Å and all at 5.70 Å", "energy_meV_per_magnetic_atom": -69}, {"order": "spins opposed in none of the Fe1–Fe2 pairs at 2.58 Å, none of the Fe2–Fe2 pairs at 2.71 Å, all of the Fe1–Fe1 pairs at 3.06 Å and none at 5.70 Å", "energy_meV_per_magnetic_atom": -65}, {"order": "the ground state's order (spins opposed in none of the Fe1–Fe2 pairs at 2.58 Å, all of the Fe2–Fe2 pairs at 2.71 Å, half of the Fe1–Fe1 pairs at 3.06 Å and all at 5.70 Å)", "energy_meV_per_magnetic_atom": -58}, {"order": "parallel spins", "energy_meV_per_magnetic_atom": 0}, {"order": "spins opposed in all of the Fe1–Fe2 pairs at 2.58 Å, none of the Fe2–Fe2 pairs at 2.71 Å, half of the Fe1–Fe1 pairs at 3.06 Å and none at 5.70 Å", "energy_meV_per_magnetic_atom": 44}]}, "structure": {"cell": {"a": 3.053, "c": 13.634}, "sites": [["Fe", "2g", 0, 0, 0.2114], ["Fe", "2g", 0, 0, 0.3956], ["Ru", "1a", 0, 0, 0], ["Al", "1d", 0.5, 0.5, 0.5], ["Al", "2h", 0.5, 0.5, 0.1016], ["Al", "2h", 0.5, 0.5, 0.3023]], "relaxed_in": "r²SCAN", "starting_structure": "a calculated one from the Alexandria database"}, "ground_state": {"method": "r²SCAN", "program": "dft", "energy_above_hull_meV_per_atom": 80}, "notes_on_the_results": {"notes": ["By their coarse meshes of k-points, the list's energies can be several meV off.", "Spins are parallel out to 2.51 Å, and opposed in all of the Fe2–Fe2 pairs at 2.85 Å and in half of the Fe1–Fe1 pairs at 3.05 Å.", "This is the lowest state found from 33 collinear starts. The list's distances and energies, per Fe, are from rougher runs with fewer k-points, on the structure to which parallel spins first relaxed. With the two compared states relaxed and with the full k-points, this state lies 78 meV per Fe below parallel spins. The order that is lowest in the list ends 12.9 meV per Fe above this one. It seems to lack the change of structure that this one has. So that difference may be no coupling of the spins, and the pattern of the opposed spins is in doubt. The list leaves out further states, from −51 up.", "Parallel spins gain 9.9 meV per Fe by a distortion that changes the crystal's symmetry, to which an opposed order led, and the comparison allows for that.", "In its magnetic order, a distortion strains the crystal by up to 2.7%, which is averaged out in the structure that is given."]}}